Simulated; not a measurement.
{"formula": "Li2SnF6", "space_group": "P4_2/mnm", "property": "Bader charges", "method": {"name": "r²SCAN, with Bader's analysis of the density", "program": "our DFT code", "known_error": "In our tests on over 100 crystals, our DFT code's and VASP's mean charges of an element differed by 0.01 e in the median, and by about 0.3 e at most, in perchlorates, where our DFT code's match a calculation with all the electrons."}, "notes": ["A Bader charge is not an oxidation state: in a salt it's usually smaller, and in an alloy it also counts how the atoms share the space.", "Our own script averages the atoms' charges, and gives any maximum of the density on a bond between two like atoms of a non-metal or metalloid to those atoms.", "The values leave out spin–orbit coupling.", "The remaining notes are on the crystal's structure and ground state.", "The gap of a halide in r²SCAN is typically 25 to 35% too narrow, by our tests."], "values": {"mean_charges_e": {"Li": 0.92, "Sn": 2.84, "F": -0.78}, "mean_basin_volumes_Å3": {"Li": 3.0, "Sn": 9.2, "F": 14.2}}, "structure": {"cell": {"a": 4.695, "c": 9.132}, "sites": [["Li", "4e", 0, 0, 0.3387], ["Sn", "2a", 0, 0, 0], ["F", "4f", 0.2982, 0.2982, 0], ["F", "8j", 0.3021, 0.3021, 0.3387]], "relaxed_in": "r²SCAN", "starting_structure": "a calculated one from the Materials Cloud three-dimensional crystals database, as copied in the data set Massive Atomic Diversity"}, "ground_state": {"method": "r²SCAN", "program": "our DFT code", "energy_above_hull_meV_per_atom": 10, "magnetic_order": "none"}, "notes_on_the_results": {"notes": ["The remaining notes are on the crystal's structure and ground state.", "The crystal lies 10 meV per atom above another structure of this formula, one from the Materials Project in space group P-31m."]}, "run_times": {"this_property": ["Our DFT code, r²SCAN single point with Bader charges (18 atoms, 192 k-points): 13 s on 4 vCPUs (AMD EPYC)."]}}